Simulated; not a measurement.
{"formula": "Tl3AgU2S6", "space_group": "C2/m", "property": "band gap", "method": {"name": "HSE06, without phonons or spin–orbit coupling", "program": "dft", "known_error": "We have no test on such magnets, and in our tests on four magnetic dioxides of actinides HSE06 missed the measured gap by 0.3 eV on average."}, "notes": ["Whether the gap is direct is judged in the zone of the magnetic cell, which is twice as large as the crystal's primitive cell and folds its bands.", "Spin–orbit coupling, which is left out, may narrow this gap.", "In our tests on 202 insulators with thallium, it took 0.15 eV off the gap in the median, and up to 1.0.", "HSE06 with spin–orbit coupling isn't set up here for magnets.", "The remaining notes are on the crystal's structure and ground state.", "A partly filled 5f shell has several states in r²SCAN, and a calculation can end in one that is up to 0.1 eV per atom above the lowest, with another gap and another ranking of the magnetic orders.", "The ground state's moments on uranium are the spins alone, without the orbital moments that spin–orbit coupling brings. The real moments on uranium, and their order, may be quite different, or they may vanish.", "r²SCAN puts the filled 5f levels of uranium too high and the empty ones too low, which can close a gap.", "The ground state's two gaps alone don't show whether spin–orbit coupling has inverted the bands.", "r²SCAN+rVV10 can give a metal moments that are too large, or that the real one lacks, and can choose the wrong order."], "caution": "The crystal's structure or ground state is in some doubt; see the notes after the results.", "structure": {"cell": {"a": 6.861, "b": 11.953, "c": 7.794, "beta": 106.55}, "sites": [["Tl", "2a", 0, 0, 0], ["Tl", "4g", 0, 0.3422, 0], ["Ag", "2d", 0, 0.5, 0.5], ["U", "4h", 0, 0.167, 0.5], ["S", "4i", 0.218, 0, 0.6943], ["S", "8j", 0.2456, 0.3217, 0.708]], "relaxed_in": "r²SCAN+rVV10", "starting_structure": "a calculated one from the Alexandria database"}, "values": {"band_gap_eV": 2.14, "gap_type": "indirect, but nearly direct", "least_direct_gap_eV": 2.15, "band_gap_with_spin_orbit_eV": null}, "ground_state": {"method": "r²SCAN+rVV10", "program": "dft", "energy_above_hull_meV_per_atom": 22, "band_gap_eV": 0.0, "band_gap_with_spin_orbit_eV": 0.1, "magnetic_order": "antiferromagnetic", "kind_of_order_is_decided_in_this_method": false}, "notes_on_the_results": {"notes": ["The structure was relaxed as a metal's, since r²SCAN+rVV10 leaves it no gap.", "The remaining notes are on the crystal's structure and ground state.", "The magnetic order is undecided, since the lowest states are too close to rank with confidence.", "The ground state's bands, in r²SCAN+rVV10, touch or overlap only slightly, and that functional can close a real gap."]}, "run_times": {"this_property": ["HSE06 single point with band energies, with its SCF unconverged, 2 runs (24 atoms, 30 k-points, bands at 5 k-points, spin-polarised): 3.4 to 7.4 min each on 32 vCPUs (Intel Xeon).", "PBEsol+U single point, with its SCF unconverged (24 atoms, 9 k-points, spin-polarised): 88 s on 4 vCPUs (Intel Xeon).", "PBEsol+U single point, 2 runs (24 atoms, 9 k-points, spin-polarised): 35 s to 6.1 min each on 4 vCPUs (Intel Xeon).", "PBEsol+U search for the lowest filling of the orbitals (24 atoms, 9 k-points, spin-polarised, light settings): 1.9 min on 4 vCPUs (Intel Xeon).", "HSE06 single point with band energies (24 atoms, 30 k-points, bands at 5 k-points, spin-polarised): 65 min on 32 vCPUs (Intel Xeon).", "Together these used 41 vCPU-hours."]}}